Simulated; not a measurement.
{"formula": "Mg2Al7", "space_group": "P-31m", "property": "orbital make-up of the electronic states", "method": {"name": "r²SCAN, with Löwdin's projections of the states", "program": "our DFT code", "known_error": "In our tests on 61 crystals, our DFT code and VASP agreed within 0.05 eV on a centre and 1 point on a share nine times in ten, but another choice of orbitals often changes a share by 10 to 60% of itself, and typically moves a centre by 0.1 eV, or by 0.3 for an early metal's d and 0.7 for a metal's p."}, "notes": ["Our DFT code projects the states on free atoms' orbitals, made orthogonal by Löwdin's method, and our own script averages over energy, so counts and shares are approximate.", "A shell's centre is the mean energy of the middle 80% of its filled states, over all its element's atoms, and its marks are the means around their 10% and 90% points. Its count includes its share of the bonds, so a formally empty shell has one too.", "Energies are from the Fermi level, and states are counted down to −17 eV. A shell may have gaps between its marks, so its centre is a mean and needn't be a level. Weight in a distant band can pull a mark far out, and the centre too.", "Densities of states are of both spins, and are converged to about 5%, except beside narrow peaks and in dips. Those at the Fermi level are averaged over about 0.1 eV, so beside a steep edge they take in its tail.", "The rest of the states lies in shells that aren't named, such as most elements' outer s, or in no orbital, as between the atoms. Most metals' empty p shells aren't projected on, so their neighbours' counts and shares take in part of that weight."], "structure": {"cell": {"a": 5.027, "c": 7.106}, "sites": [["Mg", "2c", "1/3", "2/3", 0], ["Al", "1a", 0, 0, 0], ["Al", "6k", 0.329, 0, 0.3404]], "relaxed_in": "r²SCAN", "starting_structure": "a calculated one from the Alexandria database"}, "values": {"filled_shells": {"Al 3p": {"electrons_per_atom": 2.3, "centre_eV": -4.0, "lower_mark_eV": -8.2, "upper_mark_eV": -0.8}}, "states_at_the_fermi_level_per_eV_per_atom": 0.38, "mean_states_per_eV_per_atom_in_ranges_from_the_fermi_level": {"−1.5 to 0 eV": 0.36, "−0.3 to 0 eV": 0.38, "0 to 0.3 eV": 0.38, "0 to 1.5 eV": 0.39}, "shares_at_the_fermi_level_percent": {"Al 3p": 61, "the rest": 39}, "states_at_the_fermi_level_per_eV_per_atom_of_its_element": {"Al 3p": 0.3}}, "ground_state": {"method": "r²SCAN", "program": "our DFT code", "energy_above_hull_meV_per_atom": 38, "magnetic_order": "none"}, "notes_on_the_results": {"notes": ["Within 1.5 eV of the Fermi level the density of states, per eV and atom and averaged over about 0.1 eV, is highest (0.44) at +1.35 eV. Within 1.5 eV of the Fermi level it is lowest (0.32) at the lower end of that range."]}, "run_times": {"this_property": ["Our DFT code, r²SCAN single point with density of states (9 atoms, 320 k-points, 2,250-point k-mesh for the density of states): 8 s on 16 vCPUs (AMD EPYC)."]}}